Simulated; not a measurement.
{"material": "amorphous SiO₂/largely crystalline HfO₂ with an oxide layer of 50% B and 50% Ba, at 10.9×10¹⁴ cations/cm²", "family": "thinner and thicker dipole layers between amorphous silica and largely crystalline hafnia", "design": {"dopant": "B", "codopant": "Ba", "share": 50, "cations": 12}, "added_cations_1e14_per_cm2": {"B": 5.44, "Ba": 5.44}, "method": "Learned potentials made this structure. NEP89 quenched the two films, and PET-MAD relaxed them, and then, with every mass set to 25 u, melted the middle of the stack at 5000 K, held it at 3200 K for 4.5 ps, cooled it to 1400 K in 9 ps and then to 100 K, and relaxed it. r²SCAN at 500 eV (PAW, Γ point, dipole correction) then relaxed it for up to 12 steps, towards 0.12 eV/Å. Atoms tagged 0 stayed where the potentials put them, and those tagged 2 moved as one body. The undoped stacks' and crystalline oxides' values were calculated beforehand in the DFT code, with the same PAW files. A threshold shift is the vacuum step of a blank, which is the same stack with a layer of HfO₂, less this stack's. The blank's layer has as many cations as this one. What HSE06 adds to the blank is taken from a blank with eight. No cell was tested for whether bonds still join the silica to the hafnia.", "check_against_measurements": "At this dose the method failed its check. With La, Al and Y, mean shifts from the blank were 0.37 V off, where predicting no shift gives 0.29, though the three came out in the measured order. From the stack with no layer, which wasn't the check's zero, they were 0.20 V off. The measured values were interpolated or scaled from other doses, and the other elements and quantities are unchecked at this one. No measured shift was compared for B. No measured shift was compared for Ba.", "limits": "There is no silicon channel, gate metal or fixed charge, and the layer was put at the interface by hand. The potentials have no explicit long-range electrostatics. PET-MAD's energies favour large dipoles more than r²SCAN's do, so it probably exaggerates differences between layers. The slab's free faces can set its gap. The melt's height is fixed by an assumed volume for each oxide, which the added thickness mostly repeats.", "note": "This is one small glass. Its step scatters from glass to glass by 0.6 to 1.2 V, depending on the layer, so only the mean of many is a prediction. A state's shares are as the DFT code divides it among the atoms, and another division would give other shares.", "zero_of_the_shifts": "The blank only adds HfO₂ to HfO₂, which should shift nothing, yet its vacuum step lies 0.41 ± 0.05 V from that of the stack with no layer, for an unknown cause. So the zero of these shifts is unsure by about that much, and those from the blank were mostly more negative than the measured ones.", "threshold_shift_of_all_cells_V": {"mean": -1.171, "standard_error": 0.091, "cells": 126, "mean_from_the_stack_with_no_layer": -0.758}, "r2SCAN": {"vacuum_step_hafnia_less_silica_eV": -0.409, "slab_gap_eV": 3.958, "highest_filled_state_shares": {"O": 0.95, "Si": 0.0, "Hf": 0.05, "B": 0.0, "Ba": 0.0}, "lowest_empty_state_shares": {"O": 0.49, "Si": 0.01, "Hf": 0.19, "B": 0.04, "Ba": 0.26}, "threshold_shift_V": -1.116, "largest_force_left_eV_per_angstrom": 0.114, "dopants": {"B": {"effective_coordination_number": 3.13, "oxygen_bond_angstrom": 1.391, "share_of_its_oxygens_on_Si": 0.33, "share_of_its_oxygens_on_Hf": 0.44}, "Ba": {"effective_coordination_number": 5.76, "oxygen_bond_angstrom": 2.767, "share_of_its_oxygens_on_Si": 0.19, "share_of_its_oxygens_on_Hf": 0.72}}, "Si_O_Si_bridges": 45, "oxygens_on_one_Si": 7, "O_O_bonds": 0}, "structure_from_the_learned_potentials": {"cell_angstrom": [10.5, 10.5, 31.0], "elements": "O O Si Si O O O O O Si O O O Si Si Si O O Si O Si O O Si O Si O Si O O O O O O O Si Si O Si O Si Si Si O O O Si Si O Si O O O O Si O O Si O O O O O O Si O O O O O Si O Hf O O O O Hf Hf Hf O O O O O Hf O Hf O Hf O O O O Hf Hf O O Hf O O O Hf Hf Hf O O O O Hf O O Hf O O Hf Hf O O O O O O O O Hf O Hf O O O O Hf O O O Hf Hf O Hf O O Hf O O B O O O O Ba B Ba O O O Ba O B B O O Ba Ba B Ba O O O O B", "tags": "010111000101001111101011001110110110000000100001010000011011101101010011221212221111212121112222121211121222112221121122122111121112122122211212111111111111111111111111111", "positions_angstrom": [[4.548, 9.423, 6.541], [9.814, 3.479, 9.62], [1.286, 8.733, 9.15], [0.485, 2.443, 10.043], [3.128, 9.979, 14.926], [4.285, 1.628, 13.811], [8.358, 1.677, 8.712], [8.595, 7.397, 8.005], [8.01, 4.345, 7.817], [4.294, 6.402, 10.546], [7.079, 8.586, 6.052], [0.161, 1.312, 11.163], [4.397, 6.359, 8.928], [4.321, 5.8, 7.432], [4.737, 9.37, 11.202], [3.557, 0.217, 13.542], [8.867, 8.833, 10.204], [7.617, 5.224, 12.858], [8.798, 6.167, 12.169], [0.946, 1.65, 8.694], [9.342, 7.421, 9.463], [2.76, 8.645, 8.463], [6.045, 1.474, 9.976], [4.127, 3.256, 13.931], [8.089, 6.135, 5.826], [7.242, 4.876, 6.472], [6.301, 9.193, 10.844], [4.427, 1.629, 9.955], [4.004, 0.111, 10.411], [6.336, 0.711, 5.57], [3.994, 7.953, 10.954], [3.079, 5.417, 10.965], [6.229, 2.314, 7.609], [4.621, 9.735, 12.8], [2.906, 3.758, 13.002], [0.662, 1.818, 7.083], [0.393, 9.435, 6.476], [3.767, 2.085, 8.543], [6.037, 2.273, 6.011], [2.039, 2.406, 6.507], [8.977, 3.139, 8.28], [6.831, 1.205, 8.61], [0.903, 0.01, 11.763], [0.237, 0.528, 6.177], [6.647, 10.227, 7.988], [4.456, 2.57, 5.87], [3.451, 2.866, 7.126], [7.804, 8.978, 11.431], [1.895, 8.942, 6.034], [2.932, 3.867, 11.388], [9.952, 2.892, 6.998], [6.951, 3.549, 5.5], [3.434, 4.455, 7.408], [9.718, 8.455, 5.882], [8.378, 7.651, 6.418], [4.122, 2.829, 10.981], [1.641, 3.35, 10.64], [3.227, 8.516, 6.889], [10.375, 9.899, 12.882], [10.005, 4.857, 12.256], [2.222, 0.389, 12.642], [3.613, 6.975, 6.561], [5.532, 3.909, 13.385], [5.558, 5.83, 11.385], [6.135, 9.835, 6.491], [8.86, 6.288, 10.506], [0.512, 7.299, 9.327], [9.917, 6.728, 13.44], [0.296, 9.447, 8.089], [5.799, 5.492, 6.866], [6.002, 5.459, 12.929], [1.323, 9.488, 10.586], [1.517, 0.14, 23.97], [5.351, 8.894, 23.491], [6.58, 7.227, 21.789], [0.148, 0.144, 25.443], [5.822, 9.511, 19.726], [9.354, 1.89, 25.071], [1.516, 7.14, 23.969], [9.354, 8.888, 25.073], [1.355, 6.904, 21.812], [7.483, 6.198, 16.904], [3.193, 8.875, 20.157], [5.154, 6.234, 19.28], [5.397, 7.143, 25.449], [5.478, 0.547, 18.076], [8.208, 0.14, 25.499], [5.702, 5.46, 21.164], [2.628, 1.89, 23.687], [8.2, 3.213, 19.849], [5.17, 1.971, 16.73], [4.148, 0.178, 21.811], [0.149, 7.143, 25.444], [8.208, 3.64, 25.498], [4.101, 8.889, 25.074], [6.765, 7.14, 23.976], [9.297, 3.57, 21.442], [0.101, 5.396, 23.486], [2.504, 5.431, 21.426], [7.876, 1.89, 23.687], [9.889, 8.926, 17.49], [6.797, 0.276, 21.803], [2.682, 0.208, 20.519], [1.516, 3.64, 23.97], [4.938, 8.675, 21.358], [8.208, 7.139, 25.5], [5.397, 0.142, 25.448], [7.877, 5.391, 23.686], [7.321, 5.101, 19.804], [7.744, 10.371, 19.948], [7.879, 8.889, 23.687], [5.397, 3.642, 25.45], [4.1, 5.39, 25.076], [2.175, 5.051, 19.483], [6.625, 1.831, 19.705], [4.101, 1.889, 25.076], [9.287, 5.204, 17.565], [9.873, 3.816, 18.824], [0.102, 8.894, 23.487], [5.35, 5.395, 23.492], [9.266, 1.301, 20.051], [0.148, 3.641, 25.442], [2.956, 3.641, 25.498], [4.071, 6.725, 21.528], [1.558, 3.634, 21.872], [0.208, 2.171, 21.375], [4.139, 1.431, 19.561], [6.766, 0.139, 23.976], [4.215, 3.834, 20.833], [6.566, 3.57, 21.81], [8.947, 8.81, 19.716], [2.956, 0.14, 25.498], [3.031, 3.273, 19.121], [0.101, 1.895, 23.485], [2.63, 8.89, 23.683], [1.226, 0.342, 21.823], [9.353, 5.39, 25.072], [6.765, 3.64, 23.976], [5.35, 1.895, 23.492], [5.407, 1.876, 21.352], [4.582, 9.647, 16.837], [2.955, 7.14, 25.497], [6.231, 5.139, 18.022], [2.628, 5.39, 23.685], [2.188, 9.639, 17.047], [9.524, 8.219, 18.575], [9.831, 3.973, 15.879], [7.904, 7.68, 12.394], [8.947, 0.325, 14.575], [5.516, 6.506, 14.017], [0.455, 8.488, 15.233], [9.11, 10.399, 13.321], [9.344, 6.538, 21.363], [7.605, 3.662, 17.694], [3.948, 3.652, 15.458], [9.737, 6.84, 18.703], [0.18, 1.279, 17.544], [7.381, 0.157, 17.922], [0.031, 5.464, 13.32], [3.304, 9.813, 16.322], [4.498, 4.048, 17.756], [1.561, 1.884, 19.722], [7.528, 2.658, 15.119], [2.81, 7.241, 18.312], [4.09, 2.981, 16.719], [6.704, 8.224, 15.116], [2.804, 2.498, 17.27], [8.064, 10.273, 12.415], [0.454, 5.917, 16.455], [0.866, 4.981, 14.291], [0.278, 4.919, 15.526]]}, "structure_after_r2SCAN": {"cell_angstrom": [10.5, 10.5, 31.0], "elements": "O O Si Si O O O O O Si O O O Si Si Si O O Si O Si O O Si O Si O Si O O O O O O O Si Si O Si O Si Si Si O O O Si Si O Si O O O O Si O O Si O O O O O O Si O O O O O Si O Hf O O O O Hf Hf Hf O O O O O Hf O Hf O Hf O O O O Hf Hf O O Hf O O O Hf Hf Hf O O O O Hf O O Hf O O Hf Hf O O O O O O O O Hf O Hf O O O O Hf O O O Hf Hf O Hf O O Hf O O B O O O O Ba B Ba O O O Ba O B B O O Ba Ba B Ba O O O O B", "tags": "010111000101001111101011001110110110000000100001010000011011101101010011221212221111212121112222121211121222112221121122122111121112122122211212111111111111111111111111111", "positions_angstrom": [[4.548, 9.423, 6.541], [9.826, 3.494, 9.594], [1.286, 8.733, 9.15], [0.439, 2.417, 10.043], [2.804, 10.108, 14.836], [4.239, 1.637, 13.681], [8.358, 1.677, 8.712], [8.595, 7.397, 8.005], [8.01, 4.345, 7.817], [4.232, 6.4, 10.539], [7.079, 8.586, 6.052], [0.006, 1.262, 11.102], [4.397, 6.359, 8.928], [4.321, 5.8, 7.432], [4.676, 9.351, 11.221], [3.415, 0.266, 13.48], [8.828, 8.812, 10.208], [7.563, 5.191, 12.794], [8.754, 6.056, 12.065], [0.946, 1.65, 8.694], [9.337, 7.422, 9.456], [2.76, 8.645, 8.463], [6.052, 1.473, 9.975], [4.116, 3.262, 13.852], [8.089, 6.135, 5.826], [7.242, 4.876, 6.472], [6.255, 9.146, 10.93], [4.433, 1.626, 9.95], [4.012, 0.107, 10.39], [6.336, 0.711, 5.57], [3.918, 7.949, 10.927], [2.99, 5.402, 10.845], [6.229, 2.314, 7.609], [4.439, 9.705, 12.8], [2.941, 3.854, 12.939], [0.662, 1.818, 7.083], [0.393, 9.435, 6.476], [3.767, 2.085, 8.543], [6.037, 2.273, 6.011], [2.039, 2.406, 6.507], [8.977, 3.139, 8.28], [6.831, 1.205, 8.61], [0.839, 0.022, 11.711], [0.237, 0.528, 6.177], [6.647, 10.227, 7.988], [4.456, 2.57, 5.87], [3.451, 2.866, 7.126], [7.778, 8.916, 11.46], [1.895, 8.942, 6.034], [2.921, 3.865, 11.331], [9.952, 2.892, 6.998], [6.951, 3.549, 5.5], [3.434, 4.455, 7.408], [9.718, 8.455, 5.882], [8.378, 7.651, 6.418], [4.138, 2.858, 10.939], [1.617, 3.235, 10.71], [3.227, 8.516, 6.889], [10.386, 9.806, 12.827], [9.818, 4.597, 12.055], [2.141, 0.546, 12.521], [3.613, 6.975, 6.561], [5.531, 3.902, 13.357], [5.452, 5.849, 11.442], [6.135, 9.835, 6.491], [8.822, 6.245, 10.42], [0.512, 7.299, 9.327], [10.006, 6.486, 13.201], [0.296, 9.447, 8.089], [5.799, 5.492, 6.866], [5.973, 5.484, 12.971], [1.327, 9.493, 10.572], [1.346, -0.295, 23.589], [5.181, 8.459, 23.11], [6.417, 6.803, 21.422], [-0.022, -0.292, 25.062], [5.673, 9.102, 19.345], [9.183, 1.454, 24.689], [1.346, 6.705, 23.588], [9.183, 8.453, 24.692], [1.184, 6.504, 21.448], [7.464, 5.812, 16.657], [3.044, 8.394, 19.769], [5.07, 5.927, 18.921], [5.226, 6.708, 25.068], [5.318, 0.273, 17.756], [8.038, -0.296, 25.117], [5.531, 5.034, 20.828], [2.458, 1.455, 23.305], [8.037, 2.783, 19.547], [5.052, 1.677, 16.387], [3.96, -0.287, 21.41], [-0.021, 6.708, 25.062], [8.038, 3.205, 25.116], [3.931, 8.453, 24.693], [6.595, 6.705, 23.594], [9.135, 3.112, 21.122], [-0.069, 4.96, 23.104], [2.323, 5.033, 21.069], [7.706, 1.455, 23.306], [9.433, 8.283, 16.917], [6.637, -0.148, 21.415], [2.496, -0.276, 20.104], [1.346, 3.205, 23.588], [4.779, 8.243, 20.962], [8.038, 6.704, 25.118], [5.227, -0.293, 25.066], [7.707, 4.956, 23.305], [7.168, 4.679, 19.494], [7.576, 9.953, 19.55], [7.709, 8.454, 23.306], [5.227, 3.207, 25.068], [3.93, 4.954, 24.694], [2.03, 4.679, 19.119], [6.455, 1.394, 19.326], [3.931, 1.454, 24.695], [9.223, 4.78, 17.274], [9.755, 3.391, 18.544], [-0.068, 8.459, 23.105], [5.18, 4.96, 23.11], [9.087, 0.881, 19.667], [-0.022, 3.206, 25.06], [2.786, 3.206, 25.116], [3.907, 6.285, 21.164], [1.4, 3.194, 21.47], [0.055, 1.726, 20.994], [3.96, 1.023, 19.238], [6.596, -0.296, 23.594], [4.036, 3.434, 20.535], [6.409, 3.117, 21.425], [8.789, 8.41, 19.249], [2.786, -0.296, 25.116], [2.836, 2.865, 18.857], [-0.069, 1.46, 23.103], [2.46, 8.455, 23.302], [1.068, -0.104, 21.433], [9.182, 4.955, 24.69], [6.594, 3.205, 23.594], [5.18, 1.46, 23.11], [5.23, 1.432, 20.998], [4.318, 9.401, 16.594], [2.785, 6.704, 25.115], [6.146, 4.774, 17.725], [2.458, 4.955, 23.304], [1.939, 9.388, 16.899], [9.302, 7.72, 18.141], [9.794, 3.552, 15.613], [7.959, 7.61, 12.385], [9.008, 0.116, 14.606], [5.556, 6.498, 14.103], [0.476, 8.129, 14.97], [9.136, 10.264, 13.328], [9.18, 6.194, 21.03], [7.515, 3.271, 17.368], [3.924, 3.611, 15.39], [9.674, 6.408, 18.423], [0.029, 1.055, 17.073], [7.179, -0.28, 17.498], [-0.034, 5.149, 13.072], [3.036, 9.671, 16.163], [4.443, 3.596, 17.673], [1.383, 1.434, 19.334], [7.388, 2.362, 14.836], [2.759, 6.77, 17.878], [4.008, 2.718, 16.53], [6.967, 8.114, 15.452], [2.692, 2.207, 16.948], [8.067, 10.206, 12.446], [0.431, 5.496, 16.193], [0.773, 4.586, 14.012], [0.231, 4.514, 15.261]]}, "run_times": ["melt and quench of 2 cells with the learned potential PET-MAD, 64 runs (171 atoms): 2,115 to 7,243 s each on 4 vCPUs (AMD EPYC, Intel Xeon).", "r²SCAN relaxation, 126 runs (171 atoms): 145 to 894 s each on 16 vCPUs (AMD EPYC, Intel Xeon).", "HSE06 single point, 4 runs (171 atoms): 556 to 896 s each on 16 vCPUs (AMD EPYC, Intel Xeon)."]}